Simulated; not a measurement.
{"formula": "BaY2Te4", "space_group": "Pnma", "property": "band gap under pressure", "method": {"name": "r²SCAN+rVV10, from cells of slightly less and more volume with the shape and atoms relaxed, at 0 K", "program": "dft", "known_error": "In our tests of r²SCAN on nine mostly stiff crystals without moments, the gap's dE/d ln V was on average 1.0 eV from the measured one and its dE/dP 7 meV per GPa, though a soft crystal's error per GPa can be many times that."}, "notes": ["The slopes leave out spin–orbit coupling, which can change them.", "The remaining notes are on the crystal's structure and ground state.", "Without spin–orbit coupling, a narrow gap in r²SCAN+rVV10 of a compound of Sb, Te, Hg or Tl can be too wide as well as too narrow.", "With spin–orbit coupling a gap in r²SCAN+rVV10 is usually too narrow, so it needn't be nearer the real one than the gap without."], "caution": "The crystal's structure or ground state is in some doubt; see the notes after the results.", "structure": {"cell": {"a": 13.708, "b": 4.458, "c": 16.193}, "sites": [["Ba", "4c", 0.2385, 0.25, 0.1695], ["Y", "4c", 0.059, 0.25, 0.3906], ["Y", "4c", 0.0815, 0.25, 0.9036], ["Te", "4c", 0.0914, 0.25, 0.5765], ["Te", "4c", 0.2956, 0.25, 0.8387], ["Te", "4c", 0.3723, 0.25, 0.5292], ["Te", "4c", 0.4726, 0.25, 0.284]], "relaxed_in": "r²SCAN+rVV10", "starting_structure": "a measured one from the Crystallography Open Database"}, "values": {"gap_slope_with_pressure_meV_per_GPa": -70.7, "gap_slope_with_log_volume_eV": 3.11, "least_direct_gap_slope_with_log_volume_eV": 3.11, "hydrostatic_bulk_modulus_GPa": 44.0}, "ground_state": {"method": "r²SCAN+rVV10", "program": "dft", "energy_above_hull_meV_per_atom": 0, "band_gap_eV": 1.08, "band_gap_with_spin_orbit_eV": 0.88, "magnetic_order": "none"}, "notes_on_the_results": {"notes": ["With 2% less and more volume (steps of 0.02 in ln V), and the shape and atoms relaxed, the pressure changes by +0.92 and −0.84 GPa, which is a bulk modulus of 44.0 GPa. Each 1% of volume changes a by 0.39%, b by 0.33% and c by 0.29%.", "The r²SCAN+rVV10 gap changes by −63 meV when squeezed and by +61 meV when stretched, so dE/d ln V is 3.11 eV and dE/dP is −70.7 meV per GPa.", "The gap stays direct, so the least direct gap has nearly the same slope.", "The remaining notes are on the crystal's structure and ground state.", "The ground state's band edges weren't searched for again with spin–orbit coupling, so its gap with that may be too wide."]}, "run_times": {"this_property": ["r²SCAN+rVV10 relaxation in a fixed cell, 6 runs (28 atoms, 60 k-points): from 24 s (1 step) to 66 s (5 steps) on 16 vCPUs (AMD EPYC), summing to 4.5 min.", "r²SCAN+rVV10 single point with band energies, 3 runs (28 atoms, 12 k-points, bands at 21 k-points): 21 to 24 s each on 16 vCPUs (AMD EPYC), summing to 69 s.", "Together these used 90 vCPU-minutes."]}}